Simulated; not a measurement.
{"formula": "MnWO4", "space_group": "P2/c", "property": "how the gap and the moments change with volume and pressure", "method": {"name": "a calculation under pressure, starting from the crystal as relaxed in optB88-vdW", "program": "VASP 6.6.1", "run_in": "optB88-vdW", "as_run": ["VASP calculated the response to pressure, in optB88-vdW."], "in_general": "The crystal is held at 2% less and more volume, or 1% if its gap is narrow, with its shape and atoms relaxed, in the ground state's own method and magnetic order. The gap is that method's own, and not a hybrid's. No slope counts where the two sides differ widely, as when another band edge or spin state takes over. Our DFT code or VASP gives each cell's forces, stress, moments and levels. Our DFT code relaxes the atoms, and our own scripts do so for VASP, whose stress they correct for its cutoff. They also choose the cells and take differences."}, "values": {"gap's_slope_with_the_logarithm_of_the_volume_in_eV": 3.94, "gap's_slope_with_pressure_in_meV_per_GPa": -30.4, "least_direct_gap's_slope_with_the_logarithm_of_the_volume_in_eV": 3.9, "growth_of_the_moments_for_1%_more_volume_in_%": 0.33, "bulk_modulus_under_hydrostatic_pressure_in_GPa": 129}, "structure": {"cell": {"a": 4.751, "b": 5.76, "c": 5.011, "beta": 91.01}, "sites": [["Mn", "2e", 0, 0.1767, 0.25], ["W", "2f", 0.5, 0.6784, 0.25], ["O", "4g", 0.2431, 0.1243, 0.5996], ["O", "4g", 0.2837, 0.3937, 0.0618]], "relaxed_in": "optB88-vdW", "starting_structure": "a measured one from the Crystallography Open Database"}, "notes_on_the_results": {"notes": ["VASP calculated the response to pressure, in optB88-vdW.", "Under pressure: with 2% less and more volume (steps of 0.02 in ln V), and the shape and atoms relaxed, in the same magnetic order, the pressure changes by +2.72 and −2.45 GPa, which is a bulk modulus of 129 GPa. Each 1% of volume changes a by 0.38%, b by 0.43% and c by 0.19%.", "The optB88-vdW gap changes by −81 meV when squeezed and by +76 meV when stretched, so dE/d ln V is 3.94 eV and dE/dP is −30.4 meV per GPa.", "The least direct gap changes by −84 meV when squeezed and by +72 meV when stretched, so its dE/d ln V is 3.90 eV and its dE/dP is −30.2 meV per GPa.", "The integral of the spin density's size, which is 0.78 μB per atom, changes by −0.69% when squeezed and by +0.62% when stretched, so d ln m/d ln V is 0.33."]}, "run_times": {"this_calculation": ["The learned potential PET-OMat, finite-difference Hessian to precondition DFT's relaxation, 7 runs (24 atoms): 10 to 15 s each on 4 vCPUs (AMD EPYC), summing to 93 s.", "VASP, optB88-vdW relaxation in a fixed cell, 7 runs (24 atoms, 144 k-points, spin-polarised): from 13 min (2 steps) to 27 min (4 steps) on 32 vCPUs, summing to 2.4 h.", "VASP, optB88-vdW single point with band energies, 3 runs (24 atoms, 144 k-points, bands at 46 k-points, spin-polarised): 12 to 38 min each on 32 vCPUs, summing to 82 min.", "Together these used 119 vCPU-hours."]}}